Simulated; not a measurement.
{"formula": "Mn3AsO8", "space_group": "P6_3mc", "property": "phonon spectrum", "method": {"name": "harmonic phonons by finite displacements in r²SCAN+U", "program": "Our DFT code for the forces and phonopy 4.13 for the interpolation, with our own scripts for the force constants and sums", "known_error": "In our tests of r²SCAN, 11 of 136 crystals with a measured structure had an imaginary mode, and in 7 crystals whose lowest mode was at 20i to 73i cm⁻¹, VASP's lay within 9 cm⁻¹ of it."}, "notes": ["The force constants are from frozen waves at 4 distinct wavevectors, on a superlattice that is at least 11 Å across.", "The electrons are smeared by 0.15 eV, which weakens any anomaly that comes from the Fermi surface.", "The zone's boundary is listed only where a wave doubles the cell.", "r²SCAN can invent an imaginary mode in a magnetic metal: in our test it gave a stable ferromagnet (hcp Co) a large one, in two programs.", "The k-points can move a metal's low modes far: in our tests a denser mesh raised one by half in one metal, and made a large imaginary one real in another.", "The dispersion's lines are in the reciprocal axes of the conventional cell, and run from Γ up to the wave that doubles the primitive cell. A point with * is interpolated, which is least sure for the lowest branches, and can make a real mode imaginary.", "A negative frequency is an imaginary one.", "The remaining notes are on the crystal's structure and ground state.", "r²SCAN+U can choose the wrong magnetic order, or give one to a crystal that really has none."], "caution": "Some of these results are doubtful; see the notes after them.", "values": {"has_imaginary_modes": true, "most_imaginary_frequency_cm-1": -412, "most_imaginary_at": "M", "highest_frequency_cm-1": 701, "optical_frequencies_at_gamma_cm-1": [-330, -330, -179, -179, 128, 128, 163, 179, 188, 188, 208, 219, 219, 226, 245, 245, 280, 280, 291, 298, 298, 307, 307, 317, 327, 351, 353, 353, 353, 353, 372, 379, 423, 428, 428, 456, 456, 462, 464, 475, 486, 496, 496, 508, 508, 517, 517, 523, 523, 526, 537, 550, 550, 551, 551, 558, 558, 572, 572, 611, 611, 624, 624, 624, 629, 642, 648, 681, 701], "frequencies_at_zone_boundary_cm-1": {"M": [-412, -366, -323, -265, 105, 112, 115, 123, 127, 151, 172, 184, 207, 215, 222, 230, 245, 249, 257, 259, 283, 284, 296, 299, 301, 308, 319, 326, 329, 334, 338, 377, 382, 385, 392, 392, 415, 416, 420, 450, 460, 461, 470, 474, 490, 506, 506, 507, 508, 524, 524, 536, 542, 543, 544, 547, 564, 565, 575, 577, 577, 579, 612, 615, 615, 617, 622, 622, 638, 646, 692, 698], "L": [-400, -400, -299, -299, 114, 114, 125, 125, 153, 153, 169, 169, 226, 226, 228, 228, 245, 245, 256, 256, 275, 275, 288, 288, 314, 314, 322, 322, 326, 326, 361, 361, 392, 392, 400, 400, 423, 423, 428, 428, 461, 461, 466, 466, 500, 500, 501, 501, 517, 517, 532, 532, 546, 546, 547, 547, 566, 566, 573, 573, 577, 577, 615, 615, 616, 616, 621, 621, 644, 644, 695, 695], "A": [-248, -248, -248, -248, 86, 86, 86, 86, 130, 130, 171, 171, 216, 216, 216, 216, 257, 257, 257, 257, 300, 300, 304, 304, 304, 304, 333, 333, 334, 334, 359, 359, 359, 359, 417, 417, 449, 449, 449, 449, 460, 460, 474, 474, 498, 498, 498, 498, 527, 527, 529, 529, 529, 529, 539, 539, 539, 539, 567, 567, 567, 567, 618, 618, 618, 618, 627, 627, 645, 645, 692, 692]}, "dispersion_cm-1": {"(ζ, 0, 0)": {"ζ = 0": [-330, -330, -179, -179, 0, 0, 0, 128, 128, 163, 179, 188, 188, 208, 219, 219, 226, 245, 245, 280, 280, 291, 298, 298, 307, 307, 317, 327, 351, 353, 353, 353, 353, 372, 379, 423, 428, 428, 456, 456, 462, 464, 475, 486, 496, 496, 507, 507, 517, 517, 523, 523, 526, 537, 550, 550, 551, 551, 558, 558, 572, 572, 611, 611, 624, 624, 624, 629, 642, 648, 681, 701], "ζ = 1/4*": [-379, -322, -286, -228, 65, 69, 104, 119, 138, 160, 180, 180, 189, 210, 211, 212, 245, 245, 263, 268, 278, 288, 292, 294, 305, 309, 316, 324, 333, 336, 351, 369, 369, 381, 390, 419, 419, 437, 441, 450, 453, 454, 469, 477, 493, 500, 506, 507, 511, 524, 529, 531, 537, 539, 545, 550, 553, 557, 567, 571, 574, 577, 612, 613, 615, 623, 623, 628, 641, 648, 687, 700], "ζ = 1/2": [-412, -366, -323, -265, 105, 112, 115, 123, 127, 151, 172, 184, 207, 215, 222, 230, 245, 249, 257, 259, 283, 284, 296, 299, 301, 308, 319, 326, 329, 334, 338, 377, 382, 385, 392, 392, 415, 416, 420, 450, 460, 461, 470, 474, 490, 506, 506, 507, 508, 524, 524, 536, 542, 543, 544, 547, 564, 565, 575, 577, 577, 579, 612, 615, 615, 617, 622, 622, 638, 646, 692, 698]}, "(ζ, ζ, 0)": {"ζ = 0": [-330, -330, -179, -179, 0, 0, 0, 128, 128, 163, 179, 188, 188, 208, 219, 219, 226, 245, 245, 280, 280, 291, 298, 298, 307, 307, 317, 327, 351, 353, 353, 353, 353, 372, 379, 423, 428, 428, 456, 456, 462, 464, 475, 486, 496, 496, 507, 507, 517, 517, 523, 523, 526, 537, 550, 550, 551, 551, 558, 558, 572, 572, 611, 611, 624, 624, 624, 629, 642, 648, 681, 701], "ζ = 1/3*": [-375, -370, -370, -275, 102, 102, 126, 126, 131, 172, 192, 192, 196, 212, 212, 215, 238, 238, 248, 261, 279, 279, 301, 301, 312, 314, 314, 317, 329, 329, 370, 370, 376, 384, 384, 390, 400, 400, 439, 461, 461, 462, 468, 468, 491, 495, 504, 504, 516, 516, 531, 532, 540, 547, 549, 549, 553, 553, 576, 584, 591, 591, 611, 611, 616, 616, 623, 629, 640, 640, 694, 694], "ζ = 1/2": [-412, -366, -323, -265, 105, 112, 115, 123, 127, 151, 172, 184, 207, 215, 222, 230, 245, 249, 257, 259, 283, 284, 296, 299, 301, 308, 319, 326, 329, 334, 338, 377, 382, 385, 392, 392, 415, 416, 420, 450, 460, 461, 470, 474, 490, 506, 506, 507, 508, 524, 524, 536, 542, 543, 544, 547, 564, 565, 575, 577, 577, 579, 612, 615, 615, 617, 622, 622, 638, 646, 692, 698]}, "(0, 0, ζ)": {"ζ = 0": [-330, -330, -179, -179, 0, 0, 0, 128, 128, 163, 179, 188, 188, 208, 219, 219, 226, 245, 245, 280, 280, 291, 298, 298, 307, 307, 317, 327, 351, 353, 353, 353, 353, 372, 379, 423, 428, 428, 456, 456, 462, 464, 475, 486, 496, 496, 507, 507, 517, 517, 523, 523, 526, 537, 550, 550, 551, 551, 558, 558, 572, 572, 611, 611, 624, 624, 624, 629, 642, 648, 681, 701], "ζ = 1/4*": [-305, -305, -199, -199, 49, 49, 68, 114, 114, 165, 176, 180, 200, 200, 220, 220, 248, 248, 264, 272, 272, 300, 300, 305, 307, 307, 313, 327, 348, 355, 355, 355, 358, 358, 387, 434, 434, 439, 451, 456, 456, 467, 472, 483, 495, 495, 505, 505, 523, 523, 524, 524, 525, 532, 542, 542, 548, 548, 563, 563, 571, 571, 613, 613, 622, 622, 625, 629, 643, 647, 685, 699], "ζ = 1/2": [-248, -248, -248, -248, 86, 86, 86, 86, 130, 130, 171, 171, 216, 216, 216, 216, 257, 257, 257, 257, 300, 300, 304, 304, 304, 304, 333, 333, 334, 334, 359, 359, 359, 359, 417, 417, 449, 449, 449, 449, 460, 460, 474, 474, 498, 498, 498, 498, 527, 527, 529, 529, 529, 529, 539, 539, 539, 539, 567, 567, 567, 567, 618, 618, 618, 618, 627, 627, 645, 645, 692, 692]}}, "density_of_states": {"bin_width_cm-1": 40, "percent_of_modes": [0, 1, 3, 4, 4, 5, 7, 8, 6, 5, 5, 7, 7, 11, 7, 9, 2, 3], "percent_imaginary": 5.6}, "mean_frequency_cm-1": null, "zero_point_energy_meV_per_atom": null, "vibrational_entropy_J_per_K_mol_atoms": null, "isochoric_heat_capacity_J_per_K_mol_atoms": null}, "structure": {"cell": {"a": 5.759, "c": 8.651}, "sites": [["Mn", "6c", 0.1684, 0.8316, 0], ["As", "2b", "1/3", "2/3", 0.2794], ["O", "2a", 0, 0, 0.0987], ["O", "2b", "1/3", "2/3", 0.894], ["O", "6c", 0.1765, 0.8235, 0.3873], ["O", "6c", 0.4769, 0.5231, 0.1394]], "relaxed_in": "r²SCAN+U (U = 1.7 eV on Mn)", "starting_structure": "a calculated one from the Alexandria database"}, "ground_state": {"method": "r²SCAN+U", "program": "our DFT code", "energy_above_hull_meV_per_atom": 98, "magnetic_order": "ferromagnetic"}, "notes_on_the_results": {"notes": ["The imaginary modes weren't calculated again with more k-points, although too few can make one where the bands are steep.", "There are imaginary modes at 4 of the 4 wavevectors that were calculated. The lowest calculated mode is 412i cm⁻¹ at M. It has 89% of its kinetic energy on O and 11% on Mn, and moves the atoms mostly perpendicular to c. O moves furthest. So the crystal, as calculated, would distort at 0 K.", "The sums over the modes don't count as values, since they need every mode to be real. With every imaginary mode, which is 5.6% of all, taken as a real one of the same size, the sums over the zone give a mean frequency of 406 cm⁻¹, a zero-point energy of 75.6 meV per atom, and at 298 K an entropy of 14.8 and a heat capacity of 18.0 J/(K·mol of atoms). The lowest gap in the spectrum runs from 593 to 608 cm⁻¹.", "It's calculated as a metal, without LO–TO splitting, so if the real crystal has a gap, the top of each band of modes may be too low.", "The forces are those of its calculated ferromagnetic order at 0 K.", "The remaining notes are on the crystal's structure and ground state.", "The ground state's Fermi level lies about 0.5 eV above a gap of about 1.3 eV, with 2 electrons between them for every 24 atoms.", "The crystal comes out as a metal with its U, which suits insulators: a U favours moments, and an order of charges or orbitals that would open a gap can be missed."]}, "run_times": {"this_property": ["Our DFT code, r²SCAN+U single point, 70 runs (spin-polarised): from 46 s (24 atoms, 288 k-points) to 9.6 min (48 atoms, 144 k-points) on 16 vCPUs, summing to 4.6 h.", "phonopy, phonon spectrum and thermal properties from given force constants (24 atoms): 3 s on 4 vCPUs (AMD EPYC).", "phonopy, phonon density of states from given force constants (24 atoms): 2 s on 4 vCPUs (AMD EPYC).", "phonopy, phonon dispersion from given force constants (24 atoms): 2 s on 4 vCPUs (AMD EPYC).", "Together these used 74 vCPU-hours."]}}